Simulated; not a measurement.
{"title": "Si dissolved in HfB₂", "series": ["Guests in HfB₂, between the sites", "Guests in HfB₂, on the B site", "Guests in HfB₂, on the Hf site", "Si in conducting borides, oxides and phosphides, between the sites", "Si in conducting borides, oxides and phosphides, on a metal's site", "Si in conducting borides, oxides and phosphides, on a non-metal's site"], "method": "Plane-wave PAW DFT in our DFT code, in a neutral periodic cell of the ideal crystal, of fixed size, at 0 K, with no zero-point energy or spin–orbit coupling. The learned potential PET-OMat-S 1.0 proposed starting structures, and gives none of the values. r²SCAN relaxed them with quicker settings: a 2×2×2 k-mesh, a smearing of 0.2 eV, coarser grids, larger cores for a host's late metals, and plane waves that fade out around 390 eV. r²SCAN's energies are single points at those structures, on a 5×5×5 mesh (interpolated from a coarser one) with that cutoff at 390 eV and a search for lower electronic and magnetic states, and are extrapolated from a smearing of 0.1 eV to none. PBEsol, RPBE and optB86b-vdW gave single points on the coarse mesh, with spin only where r²SCAN has moments and with those structures stretched to each one's own lattice, and take r²SCAN's correction for the mesh.", "definitions": "A solution energy is that of putting one guest atom in the crystal, and is positive where that costs energy. The guest comes from diamond-cubic Si. A removed host atom goes to a reservoir at either of two limits. Each is where the host meets that pure element (hexagonal close-packed Hf; α-rhombohedral B) or, if that comes first, where the other element's vacancies cost nothing. Each method has its own limits, which are named as in r²SCAN. These are outer bounds, which ignore antisites, the host's other compounds and any that the guest would form. A relaxation volume is by how much the defect would swell the crystal at a fixed shape (which the bulk modulus also assumes), from the cell's pressure. The strain energy is roughly what that swelling would take off the solution energy, and hasn't been taken off. A route's highest saddle includes the making of any vacancy, and so is its activation energy in equilibrium, along its easiest direction. Routes and sites that aren't listed aren't compared, and may be lower.", "known_errors": "These solution energies haven't been checked against measurements. In compounds, activation energies were on average 51% off the measured ones, and 9 of 10 were too high. That misses our mark for the values. In tests, a final mesh 1.6 times as dense moved 9 solution energies by 0.03 eV on average (0.9% of their size, and 0.06 eV at most). Cells of twice the size moved 15 solution energies by 0.05 eV on average (1.4% of their size, and 0.19 eV at most). VASP in our DFT code's place moved 9 solution energies by 0.01 eV on average (0.3% of their size, and 0.03 eV at most).", "doubts": ["Some of these results are doubtful; see the notes after them."], "host": {"name": "HfB₂", "structure": "AlB₂ type", "space_group": "P6/mmm (191)", "r²SCAN lattice constants, Å": [3.137, 3.137, 3.479], "r²SCAN bulk modulus, GPa": 258, "supercell": "192 sites, at least 12.55 Å from their images", "formation energy, eV per atom": {"r²SCAN": -1.07, "PBEsol": -1.08, "RPBE": -0.98, "optB86b-vdW": -1.04}, "r²SCAN mean Bader charges, e": {"Hf": 1.7, "B": -0.85}, "r²SCAN chemical potentials, in eV from the pure elements'": {"Hf-rich": {"Hf": 0.0, "B": -1.6}, "B-rich": {"Hf": -3.21, "B": 0.0}}}, "sites": {"on the Hf site": {"solution energy, eV": {"against pure Hf": {"r²SCAN": 6.59, "PBEsol": 6.1, "RPBE": 5.91, "optB86b-vdW": 6.15}, "Hf-rich": {"r²SCAN": 6.59, "PBEsol": 6.1, "RPBE": 5.91, "optB86b-vdW": 6.15}, "B-rich": {"r²SCAN": 3.38, "PBEsol": 2.86, "RPBE": 2.98, "optB86b-vdW": 3.03}}, "agreement": "r²SCAN, PBEsol, RPBE and optB86b-vdW put its value against pure Hf from 5.91 to 6.59 eV, a spread of 10% of r²SCAN's value.", "in r²SCAN": {"guest's nearest atoms' distances, Å": {"B": [2.33, 2.33, 2.33, 2.33, 2.33, 2.33, 2.73, 2.73, 2.73, 2.73, 2.73, 2.73]}, "guest's Bader charge, e": 0.88, "guest's Bader volume, Å³": 11.4, "guest's moment, μB": 0.0, "relaxation volume, Å³": -1.9, "those distances in the perfect crystal, Å": {"B": [2.51, 2.51, 2.51, 2.51, 2.51, 2.51, 2.51, 2.51, 2.51, 2.51, 2.51, 2.51], "Hf": [3.14, 3.14, 3.14, 3.14, 3.14, 3.14]}, "guest's distance from the site, Å": 0.29, "largest move of a host atom, Å": 0.03, "strain energy of the fixed cell, eV": 0.0, "atoms around the guest (x y z from it, Å)": "B -1.56 -0.90 1.47; B -1.56 0.90 1.48; B 0.00 1.80 1.48; B 1.56 0.90 1.47; B 0.00 -1.80 1.48; B 1.56 -0.90 1.48; B -1.55 0.90 -2.05; B 0.00 1.79 -2.05; B -1.55 -0.90 -2.05; B 1.56 0.90 -2.05; B 0.00 -1.80 -2.05; B 1.56 -0.90 -2.05; Hf -1.55 2.69 -0.30; Hf -3.10 0.00 -0.30; Hf 1.55 2.69 -0.30; Hf -1.55 -2.69 -0.30; Hf 3.10 0.00 -0.30; Hf 1.55 -2.69 -0.30; Hf 0.00 0.00 3.22"}}, "on the B site": {"solution energy, eV": {"against pure B": {"r²SCAN": 2.82, "PBEsol": 2.66, "RPBE": 2.69, "optB86b-vdW": 2.74}, "Hf-rich": {"r²SCAN": 1.21, "PBEsol": 1.05, "RPBE": 1.23, "optB86b-vdW": 1.18}, "B-rich": {"r²SCAN": 2.82, "PBEsol": 2.66, "RPBE": 2.69, "optB86b-vdW": 2.74}}, "agreement": "r²SCAN, PBEsol, RPBE and optB86b-vdW put its value against pure B from 2.66 to 2.82 eV, a spread of 6% of r²SCAN's value.", "in r²SCAN": {"guest's nearest atoms' distances, Å": {"B": [1.95, 1.95, 1.95]}, "guest's Bader charge, e": 0.77, "guest's Bader volume, Å³": 9.2, "guest's moment, μB": 0.0, "relaxation volume, Å³": 8.7, "those distances in the perfect crystal, Å": {"B": [1.81, 1.81, 1.81]}, "guest's distance from the site, Å": 0.0, "largest move of a host atom, Å": 0.14, "strain energy of the fixed cell, eV": 0.03, "atoms around the guest (x y z from it, Å)": "B -1.69 -0.98 0.00; B 0.00 1.95 0.00; B 1.69 -0.98 0.00; Hf 1.61 0.93 1.78; Hf 0.00 -1.85 1.78; Hf -1.61 0.93 1.78; Hf 1.61 0.93 -1.78; Hf -1.61 0.93 -1.78; Hf 0.00 -1.85 -1.78; B -1.58 2.75 0.00; B 1.58 2.75 0.00; B 3.17 0.00 0.00; B 1.59 -2.74 0.00; B -3.17 0.00 0.00; B -1.59 -2.74 0.00; B 0.00 0.00 3.50; B 0.00 0.00 -3.50"}}, "added, as an interstitial": {"solution energy, eV": {"r²SCAN": 8.57, "PBEsol": 8.39, "RPBE": 8.13, "optB86b-vdW": 8.31}, "agreement": "r²SCAN, PBEsol, RPBE and optB86b-vdW put it from 8.13 to 8.57 eV, a spread of 5% of r²SCAN's value.", "in r²SCAN": {"form": "The guest is on a site of B, 0.09 Å from its centre. Empty or shared site: B (1.7 Å from the guest). An atom of B (2.0 Å from the guest) lies off the sites, 1.46 Å from an atom of B. An atom of B (2.0 Å from the guest) lies off the sites, 1.46 Å from an atom of B.", "guest's nearest atoms' distances, Å": {"B": [1.98, 1.99, 2.01, 2.01]}, "guest's moment, μB": 0.0, "relaxation volume, Å³": 21.7, "atoms around the guest (x y z from it, Å)": "B -0.73 1.85 0.00; B 0.73 1.85 0.00; B -1.69 -1.08 0.00; B 1.69 -1.08 0.00; Hf -1.68 0.81 1.80; Hf -1.68 0.81 -1.80; Hf 0.00 -1.91 1.76; Hf 0.00 -1.91 -1.76; Hf 1.68 0.81 1.80; Hf 1.68 0.81 -1.80; B -3.20 -0.09 0.00; B 3.20 -0.09 0.00; B 1.60 -2.82 0.00; B -1.60 -2.82 0.00; B -1.92 2.78 0.00; B 1.92 2.78 0.00; B 0.00 -0.09 3.49; B 0.00 -0.09 -3.49", "strain energy of the fixed cell, eV": 0.2}}}, "compared": {"Hf-rich": {"lowest of these sites": {"r²SCAN": "B site", "PBEsol": "B site", "RPBE": "B site", "optB86b-vdW": "B site"}, "each route's highest saddle over the guest on its lowest site, eV": {"by Hf vacancies": {"r²SCAN": 13.64, "PBEsol": 14.12, "RPBE": 12.6, "optB86b-vdW": 13.46}}}, "B-rich": {"lowest of these sites": {"r²SCAN": "B site", "PBEsol": "B site", "RPBE": "B site", "optB86b-vdW": "B site"}, "each route's highest saddle over the guest on its lowest site, eV": {"by Hf vacancies": {"r²SCAN": 5.61, "PBEsol": 6.03, "RPBE": 5.26, "optB86b-vdW": 5.65}}}}, "notes_on_the_results": {"doubts": ["The route by Hf vacancies has doubts, which its own record lists."]}, "run_times": ["r²SCAN relaxation of the perfect supercell, in our DFT code (192 atoms): 156 s on 16 vCPUs (AMD EPYC).", "r²SCAN single points at the full cutoff, on the fine mesh with a search for lower electronic states, and on the coarse mesh, in our DFT code, 3 runs (192 atoms): 584 to 925 s each on 32 vCPUs (AMD EPYC).", "single points in PBEsol, RPBE, optB86b-vdW, in our DFT code, 3 runs (192 atoms): 311 to 367 s each on 8 vCPUs (AMD EPYC, Intel Xeon).", "relaxations of a reference crystal or molecule in each functional, in our DFT code, 8 runs (2 to 36 atoms): 5 to 49 s each on 8 vCPUs (AMD EPYC).", "a search for single sites' forms with the learned potential PET-OMat-S 1.0, which only proposes structures, 2 runs (192 atoms): 178 to 233 s each on 4 vCPUs (AMD EPYC).", "r²SCAN relaxations of one site, in our DFT code, 2 runs (192 atoms): 246 to 427 s each on 8 vCPUs (AMD EPYC).", "a search for forms and paths with the learned potential PET-OMat-S 1.0, which only proposes structures (193 atoms): 5,900 s on 8 vCPUs (Intel Xeon).", "a stretch of the search for the lowest path, which is many r²SCAN relaxations and elastic bands, in our DFT code, 4 runs (193 atoms): 2,739 to 10,261 s each on 16 vCPUs (AMD EPYC, Intel Xeon).", "a stretch of the search for the lowest path, which is many r²SCAN relaxations and elastic bands, in our DFT code, 3 runs (193 atoms): 1,191 to 2,772 s each on one H100.", "a search for forms and paths with the learned potential PET-MAD-S 1.6, which only proposes structures (193 atoms): 12,284 s on 8 vCPUs (AMD EPYC).", "r²SCAN single points at the full cutoff, on the fine mesh with a search for lower electronic states, and on the coarse mesh, in our DFT code, 2 runs (193 atoms): 42 to 52 s each on one H100.", "single points in PBEsol, RPBE, optB86b-vdW, in our DFT code (193 atoms): 19 s on one H100."]}